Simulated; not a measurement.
{"formula": "CePaS4", "space_group": "I4_1/amd", "property": "electric field gradients and quadrupole couplings", "method": {"name": "r²SCAN", "program": "dft", "known_error": "In our tests on 74 crystals, none a known magnet or with a U, 83 quadrupole couplings lay typically 10% from the measured ones, but small ones can be far off, and in four salts with nearly degenerate d orbitals Fe's Mössbauer splittings were mostly 1.6 to 3 times too large."}, "notes": ["The gradients are for atoms at rest. Vzz is the tensor's principal value of largest size. A coupling is the size of eQVzz/h, for the isotope's tabulated quadrupole moment Q (Stone, IAEA, INDC(NDS)-0833, 2021).", "Spin–orbit coupling is left out, which can move the gradients at and beside Ce and Pa. In our tests it moved some heavy elements' by next to nothing, and Bi's in Bi₂Se₃ by over half.", "The remaining notes are on the crystal's structure and ground state.", "Few compounds of Pa have been made, so a missing competing phase is likelier than usual.", "r²SCAN leaves the 4f electron of trivalent Ce at the Fermi level, which can make an insulator a metal. A partly filled 4f shell has several states in r²SCAN, and a calculation can end in one that is up to 0.1 eV per atom above the lowest.", "Spin–orbit coupling, which is left out, splits the 5f bands of protactinium, and may change the band gap markedly.", "Beside the open 4f shell of trivalent Ce, Eu or Yb, the gap in r²SCAN usually opens at the 4f levels, and was 4 to 8 times too narrow in our tests on five oxides.", "r²SCAN can choose the wrong magnetic order, or give one to a crystal that really has none."], "caution": "Some of these results are doubtful; see the notes after them.", "structure": {"origin_choice": 2, "cell": {"a": 6.599, "c": 13.05}, "sites": [["Ce", "4a", 0, 0.75, 0.125], ["Pa", "4b", 0, 0.25, 0.375], ["S", "16f", 0.2651, 0, 0]], "relaxed_in": "r²SCAN", "starting_structure": "a guess, made by putting other elements into another crystal's structure, and relaxing or resizing it with learned potentials"}, "values": {"sites": {"Ce": {"Vzz_1e21_V_per_m2": null}, "Pa": {"Vzz_1e21_V_per_m2": null}, "S": {"Vzz_1e21_V_per_m2": 1.89, "asymmetry": 0.89, "isotope": "33S", "quadrupole_coupling_size_MHz": 3.17, "highest_NQR_line_MHz": 1.78}}}, "ground_state": {"method": "r²SCAN", "program": "dft", "energy_above_hull_meV_per_atom": 0, "magnetic_order": "antiferromagnetic", "kind_of_order_is_decided_in_this_method": false}, "notes_on_the_results": {"notes": ["In 10²¹ V/m², Vzz comes out as −0.72 (asymmetry 0.67) at Ce and −1.37 (asymmetry 0.32) at Pa. That isn't given as a value, since the f shell may be partly filled, and this calculation can't be relied on for which of its orbitals are filled.", "By Löwdin's projections, S's p orbital along the axis of Vzz holds 1.48 electrons, and the two across it 1.54 each on average. These counts move charge from anions to cations, so they compare only between sites with like neighbours, and to about 0.03 electron. In our tests an imbalance of under 0.2 electron followed the gradient poorly.", "The gradients are those of the magnetic state, whose order, uneven filling of the orbitals or slight distortion can give a site a gradient or an asymmetry that the structure's symmetry forbids. Where it makes a site's atoms differ, the largest is given. Vzz runs from ±1.81 to 1.89 at S. An NQR line leaves out the hyperfine field of that order, which would split it.", "Where the asymmetry is near 1, Vzz's sign and axis say little.", "The remaining notes are on the crystal's structure and ground state.", "The magnetic order is undecided, since the states that were compared may fill their orbitals differently."]}, "run_times": {"this_property": ["r²SCAN single point with electric field gradients (24 atoms, 192 k-points, spin-polarised): 2.5 min on 16 vCPUs (AMD EPYC).", "r²SCAN single point (24 atoms, 192 k-points, spin-polarised): 3.5 min on 16 vCPUs (AMD EPYC).", "Together these used 97 vCPU-minutes."]}}